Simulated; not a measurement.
{"formula": "TiSe2", "space_group": "P-3m1", "property": "Bader charges", "method": {"name": "r²SCAN+rVV10, with Bader's analysis of the density", "program": "our DFT code", "known_error": "In our tests on over 100 crystals, our DFT code's and VASP's mean charges of an element differed by 0.01 e in the median, and by about 0.3 e at most, in perchlorates, where our DFT code's match a calculation with all the electrons."}, "notes": ["A Bader charge is not an oxidation state: in a salt it's usually smaller, and in an alloy it also counts how the atoms share the space.", "Our own script averages the atoms' charges, and gives any maximum of the density on a bond between two like atoms of a non-metal or metalloid to those atoms.", "Electrons between the atoms, as in an electride, count as an atom's unless the density has a maximum there."], "caution": "The crystal's structure or ground state is in some doubt; see the notes after the results.", "structure": {"cell": {"a": 3.543, "c": 6.083}, "sites": [["Ti", "1a", 0, 0, 0], ["Se", "2d", "1/3", "2/3", 0.2501]], "relaxed_in": "r²SCAN+rVV10", "starting_structure": "a measured one from the Crystallography Open Database"}, "values": {"mean_charges_e": {"Ti": 1.71, "Se": -0.85}, "mean_basin_volumes_Å3": {"Ti": 9.5, "Se": 28.3}}, "ground_state": {"method": "r²SCAN+rVV10", "program": "our DFT code", "energy_above_hull_meV_per_atom": 0, "magnetic_order": "none"}, "notes_on_the_results": {"notes": ["The remaining notes are on the crystal's structure and ground state.", "Only estimates put some other structures of this formula higher, so one may still be lower. They rest on stored DFT results in our DFT code's r²SCAN, shifted by a fit to the scale of our DFT code's r²SCAN+rVV10. Only the shift depends on structures that a learned potential relaxed."]}, "run_times": {"this_property": ["Our DFT code, r²SCAN+rVV10 single point with Bader charges (3 atoms, 3,600 k-points): 11 s on 4 vCPUs (AMD EPYC)."]}}